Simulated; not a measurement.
{"formula": "K3Mn2O8", "space_group": "R-3m", "property": "surface energy and work function", "of": {"face": "(1 0 -1 1)", "terminations": ["K, with K at 0.98 Å and O at 1.25 Å beneath it as cut", "K, with O at 0.27 Å beneath it as cut"]}, "method": {"name": "r²SCAN on a slab", "program": "dft", "known_error": "In our r²SCAN tests on four faces of Fe and Ni, work functions were 0.25 to 1.0 eV too low, and Fe's mean surface energy matched measurement; other magnets' are untested."}, "notes": ["The slab was started in the crystal's magnetic order, and no other was tried at the face.", "The surface stress is rough: in our test on one face of a metal, it went from 0.8 to 1.9 N/m with the mesh and the thickness.", "The moments are sizes, for each element's outermost atoms, however deep those lie. Each is within a sphere whose radius is about 0.4 of its atom's shortest bond, so a change in that bond at the face changes the value by that alone.", "The cut breaks 28.9 K–O (2.77 to 3.30 Å) bonds per nm², for the two new faces together.", "The slab's two sides differ, so its energy and stress are their means, and any pair of numbers is in the order of the terminations.", "The slab's atoms weren't shaken in DFT, so any distortion that orders the orbitals at the face may have been missed. In our tests with a U on six faces whose ions have a choice of orbitals, shaking lowered two surface energies, by 12 and 23%.", "The slab is bare and stoichiometric. A learned potential (PET-OMat) chose its cut and starting positions, from which r²SCAN relaxed it, with its middle held. A reconstruction may have been missed, and no other thickness was tried.", "The remaining notes are on the crystal's structure and ground state.", "Without a U, r²SCAN can turn an insulating oxide or halide with moments into a metal.", "r²SCAN can give a metal moments that are too large, or that the real one lacks, and can choose the wrong order."], "caution": "Some of these results are doubtful; see the notes after them.", "values": {"mean_surface_energy_J_per_m2": 0.29, "work_function_eV": [3.18, 4.68], "mean_tensile_surface_stress_averaged_over_directions_N_per_m": 0.1, "outer_atoms_move_out_from_slab_middle_A": [{"K": -0.52}, {"K": -0.05}], "moment_within_spheres_of_topmost_atoms_μB": [{"Mn": 0.62}, {"Mn": 0.11}], "their_moment_within_spheres_in_the_crystal_μB": [{"Mn": 0.42}, {"Mn": 0.42}]}, "structure": {"cell": {"a": 5.716, "c": 21.188}, "sites": [["K", "3a", 0, 0, 0], ["K", "6c", 0, 0, 0.2036], ["Mn", "6c", 0, 0, 0.4076], ["O", "6c", 0, 0, 0.3317], ["O", "18h", 0.1537, 0.8463, 0.5664]], "relaxed_in": "r²SCAN", "starting_structure": "a calculated one from the Materials Project", "slab": {"atoms": 39, "thickness_A": 14.4, "surface_cell": {"a": 5.72, "b": 7.8, "gamma": 111.5}}}, "ground_state": {"method": "r²SCAN", "program": "dft", "energy_above_hull_meV_per_atom": 0, "magnetic_order": "ferromagnetic", "kind_of_order_is_decided_in_this_method": false}, "notes_on_the_results": {"notes": ["The atoms of so soft a crystal can stay where the learned potential left them, with forces under the limit, so the outer atoms' moves are unsure.", "In r²SCAN+U (U = 1.7 eV on Mn) the crystal is a metal. Here it's relaxed and cut without the U, which our slabs keep only for closed shells, or for magnets with a clear gap. The slab's d or f electrons may still have settled in other orbitals than the crystal's, which isn't checked directly.", "Another cut of this face gives 0.28 J/m².", "The remaining notes are on the crystal's structure and ground state.", "The magnetic order is undecided, since the lowest states are too close to rank with confidence."]}, "run_times": {"this_property": ["The learned potential PET-OMat, first guess at the structure, which DFT may not use (13 atoms): 11 s on 4 vCPUs (AMD EPYC).", "The learned potential PET-OMat, screening and relaxations of candidate slabs, 3 runs (at most 96 atoms): from 2.7 min (1 face) to 8.8 min (13 faces) on 16 vCPUs (AMD EPYC), summing to 14 min.", "r²SCAN relaxation in a fixed cell, 4 runs (spin-polarised, cell with vacuum): from 57 s (26 atoms, 49 k-points, 4 steps) to 6.4 min (78 atoms, 20 k-points, 5 steps) on 16 vCPUs (AMD EPYC), summing to 15 min.", "r²SCAN single point, 8 runs (spin-polarised): from 58 s (13 atoms, 10×10×10 k-mesh) to 8.0 min (78 atoms, 35 k-points, cell with vacuum) on 16 vCPUs (AMD EPYC), summing to 23 min.", "Together these used 14 vCPU-hours.", "These runs were for 4 cuts of its faces together."]}}